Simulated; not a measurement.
{"title": "Selective deposition: HfCl₄ [hafnium tetrachloride] on a layer of the inhibitor butanal on bare Ru(0001)", "layer": {"each_molecule_binds_by": "butanal → C₄H₇O* + ½ H₂", "molecules_in_the_full_cell": 6, "molecules_per_nm2": 3.8, "note": "The layer is taken as given here, whether or not it would form and last at a process's temperature."}, "notation": "A star marks what is bound to the surface, and an inhibitor's group is written as its formula in square brackets.", "series": [{"series": "Selective deposition: HfCl₄ [hafnium tetrachloride] on a layer of butanal on each surface", "what_changes": "the surface"}, {"series": "Selective deposition: each precursor on a layer of butanal on bare Ru(0001)", "what_changes": "the precursor"}, {"series": "Selective deposition: HfCl₄ [hafnium tetrachloride] on a layer of each inhibitor on bare Ru(0001)", "what_changes": "the inhibitor"}], "method": {"slab": "The slab was cut from the bulk crystal, with 4 atomic layers. The lowest 2 are held at the bulk's places. Its pattern was then repeated in a wider cell. Learned potentials proposed the layer's packing. For this record DFT relaxed all but the 50 held atoms of the slab's 172 (Ru₁₀₀C₂₄H₄₂O₆), in a periodic cell of 13.49 by 13.49 Å at 120° (1.57 nm²) that is 27.5 Å high. Those atoms and that height are the full layer's.", "dft": "Plane-wave PAW DFT, with a cutoff of 540 eV (around which the plane waves fade out), a 2×2 mesh of k-points shifted from Γ by 0.5 and 0.5 of a step, Gaussian smearing of 0.2 eV and a dipole correction. Each gas is one molecule in a box, at the same cutoff. Structures were converged on r²SCAN+rVV10's own forces, to 0.05 eV/Å, or at worst 0.1, unless a doubt says otherwise, by our optimiser, in which a learned potential only chooses the next point. Each energy is then a single point with a search for lower electronic states, magnetic ones included. The values in optB88-vdW and rev-vdW-DF2 are such single points on r²SCAN+rVV10's structures, and not those methods' own minima or saddles.", "search": "The structures were proposed by the potential PET-MAD (PET-MAD-S 1.6, learned from r²SCAN without spin), with D3(BJ) added. For binding, the whole precursor was dropped on the layer from up to 32 starts, and the lowest were briefly annealed with the layer. A reaction's own start counts as bound too, unless the potential's way in to it has a hump that would hinder it. A lower start behind such a hump is noted, or listed as a reaction if it binds by over 1.8 eV. Each search's energies count from the lowest, in DFT, of a few forms of the layer alone, among them any lower one that it had itself made. These reactions were searched, unless a note says otherwise: the sort that is fastest on the clean face and up to two others, at the roomiest places that the layer leaves, and the likeliest of a few sorts of attack on the inhibitor. For each, the precursor was lowered into the layer from up to 32 starts, held with its bonds half made, and annealed. The lowest structures were climbed to saddles, or scanned along those bonds. Where the top was low, the precursor was also drawn back out by stages, to look for a higher point on its way in. DFT then converged the best path's top and its products, but didn't follow the path between them. A saddle has a negative curvature in DFT along the reacting bonds, and may have soft unstable motions besides. Where none was reached, the top is a structure that springs held, without the springs' energy, which can lie above or below the true saddle. Where the way in has a top too, the values are for the one whose free energy at 500 K is estimated to be higher, and each rate takes whichever is higher by its own method and temperature. A second learned potential also annealed some of the best structures, and its structure is used where DFT found that clearly lower. A lower pose or path, or another reaction altogether, may exist.", "warnings": "The optimiser's points go through the program's interface for dynamics, which can warn of a trajectory's energy whenever the search jumps to an unrelated structure. A real change of electronic state at a given structure shows against its single point, and is then listed as a doubt.", "states": "All of these are r²SCAN+rVV10's, unless a key names another method. An atom's number is its place in the cell, and a bonded neighbour is any atom within about 1.3 times the sum of the covalent radii, which at a saddle can be a mere contact. Energies count from the surface before the step, with any arriving gas far away. The dipole is the whole cell's, and is positive where its positive end is on top. The room above a site is the mean distance to the inhibitors' nearest heavy atom from points 1.5, 3 and 4.5 Å above it, each counted up to 6 Å. Positions are those of the precursor and the atoms that hold it, with the vacuum along +z.", "rates": "Rates are by transition-state theory, from each named method's energies on r²SCAN+rVV10's structures, with a value for each temperature. The spread is the range of the methods' logarithms. rev-vdW-DF2 and optB88-vdW are close kin, so their agreement shows little. Gases are ideal, with their translation, rigid rotation, symmetry number and spin. Vibrations from the clean face are r²SCAN+rVV10's harmonic ones for the same sort of state without the inhibitor, so they leave out any entropy that crowding takes. Estimated vibrations come from a rule of ours, which turns a gas's rigid motions into soft vibrations and is fitted to calculated ones, so their prefactors are only typical ones. On 919 calculated states, most of them outside that fit, it misses the free energy's thermal part by 12% on average (about 13-fold in a rate at 280 °C), and by far more with bulky ligands, so it's shifted to match a like calculated state where there is one. Every site is taken to cover 0.2 nm², to match the calculated one, to ignore its neighbours and to trap each molecule that strikes it while it's empty. Desorption follows from that by detailed balance. “At once” marks a constant over kT/h, about 10¹³ s⁻¹, where this theory fails and no spread is given. A reaction's rate is how fast an unreacted site is converted for good, if that were its only reaction. A product can fall back until its by-product leaves, or until a further step uses it up, which is assumed to take a second. Only the time that a site spends unreacted is counted, so a rate can exceed that step's. The rate includes the wait for a molecule, so it can't exceed the collisions, and methods that all reach that limit may still differ on the barrier. Tunnelling, other conformers and a weakly bound molecule's free gliding are left out, so the spread isn't the whole error. These are single steps on an ideal face, and not rates of growth. An unbonded top on the way in has a loose molecule's estimate, plus 0.14 eV at 500 K, which is the mean excess of six such tops' own vibrations on oxides."}, "known_errors": ["This method's transition states missed our check against measurements: r²SCAN+rVV10 put 18 of 19, mostly of small molecules on silicon and metals, lower against the gas than experiments do, and was off by 0.38 eV on average (76% of their mean size, or 3.7 decades in a rate at 250 °C), and rev-vdW-DF2 by 0.30 eV (59%). A second check judged r²SCAN+rVV10's mean errors by pass marks that we fixed beforehand. Its measurements are mostly of small molecules, and its desorptions mostly of weakly bound ones, near 200 K. The 55 free-energy barriers to desorption from metals were 22% off, mostly too high, which passes, but is no better than guessing one value for all (rev-vdW-DF2 was 30% off, mostly too low, and misses). Without Au and Ag r²SCAN+rVV10's error is 32%, which would miss. The 31 on bare oxides and graphite were 18% off, which passes (rev-vdW-DF2 was 29% off, and misses). The 20 prefactors of desorption were 1.5 decades off, mostly too high, which only just passes, but is no better than guessing one value for all. The 16 free-energy barriers to a first reaction on metals were 26% off, mostly too low, which misses (rev-vdW-DF2 was 26% off, mostly too low, and misses). The 14 free-energy barriers to a layer's decomposition on metals were 51% off, mostly too high, which misses, and is no better than guessing one value for all (rev-vdW-DF2 was 50% off, and misses). The worst was four times too high, in a perfect layer that left its fragments no free site, and 3 more layers gave no value. The 10 chances that a precursor reacts at a collision were 4.2 decades off, too high in 8, which misses, and is no better than guessing one value for all (rev-vdW-DF2 was 4.0 decades off, too high in 8, and misses). About half of those references are our estimates from the dose that saturates a face, whereas the calculation is for its best site. The 12 chances that H₂ or CH₄ reacts at a collision with a metal were 1.6 decades off, too high in 12, which passes (rev-vdW-DF2 was 1.0 decades off, too high in 10, and passes). The 43 full layers' densities were 27% off, which misses. On metals the outcome was right for 42 of 43 molecules that react on heating, and 18 of 27 that leave whole, which misses. Another 5 of its slowest cases hadn't ended. No rate was checked for a precursor of Mo, Ru or Hf, on a native oxide, or for any precursor on a layer.", "The layer is one packing in a small periodic cell, on an ideal slab, and a missing molecule repeats in every cell. A real layer has a range of gaps, and boundaries and dirt, and can spread aside to make room. A co-reactant can also change it, as by hydrolysing a silane's remaining ligands. So these numbers don't say whether a real film grows. No barrier in a layer has been checked against a measurement.", "Forty cases on layers were searched again, from another seed and with twice the effort. In r²SCAN+rVV10, 76 bound states moved by 0.06 eV on average (5% of the binding), and three were lower by 0.2 to 0.9 eV. 126 reactions' tops moved by 0.15 eV (13% of their mean distance from the gas's level): 12 were lower by 0.2 to 1.3 eV, and 14 higher by 0.2 to 1.0. So the fastest rate at 250 °C moved over a hundredfold on 17 of 75 faces. Both searches share their potentials and their rules for sites, and can miss the same path.", "Outside the rates, energies are electronic ones, extrapolated to no smearing, with no zero-point, thermal or entropy terms and no spin–orbit coupling. They hold for this slab and coverage, and the slab's size wasn't varied for this case.", "These are calculated steps on ideal slabs, and no forecast of whether or where a film grows, even where the methods agree. A rule that we built on such steps called 22 of 50 published cases of selective deposition rightly (44%), where always saying “no selectivity” gets 25."], "on_the_full_layer": {"the_layer_alone": {"room_above_the_roomiest_site_Å": 2.1, "work_function_eV": 3.73, "dipole_e_Å": 1.19}, "binding": {"value": {"quantity": "adsorption energy of the whole precursor, which is negative where it binds", "eV": {"r²SCAN+rVV10": -0.48, "optB88-vdW": -0.6, "rev-vdW-DF2": -0.42}, "agreement": "The slab's 3 methods with dispersion agree on the sign, and span 0.18 eV, or 38% of r²SCAN+rVV10's value."}, "held_by": "no bond or hydrogen bond, going by distances", "shortest_distances_Å": {"its Cl to an inhibitor's H": 2.87}, "height_of_its_Hf_above_the_undisturbed_layer's_highest_heavy_atom_Å": 2.0, "bader_charge_of_the_bound_molecule_e": 0.01, "notes_on_the_results": {"doubts": ["The whole precursor binds more strongly once it has entered between the inhibitors, which is listed as a reaction."]}}, "reactions": [{"sort": "scission of its Hf–Cl bond", "equation": "HfCl₄ → HfCl₃* + Cl*", "outcome": "Its products didn't keep their bonds as DFT relaxed them."}, {"sort": "an attack at the O that anchors the inhibitor, with a ligand going to the face's Ru", "equation": "[C₄H₇O]* + HfCl₄ → Cl* + [C₄H₇O]HfCl₃*", "outcome": "Its products didn't keep their bonds as DFT relaxed them."}, {"sort": "the whole precursor's entry between the inhibitors, to bind there", "equation": "HfCl₄ → HfCl₄*, between the inhibitors"}], "rates": {"celsius": [150, 250, 350], "gas_pressure_Pa": 10, "log10_collisions_with_a_site_per_second": [4.2, 4.1, 4.1], "the_whole_molecule": {"vibrations": "estimated", "entropy_of_adsorption_J_per_mol_K_at_250_C_and_1_bar": -164, "desorption": {"log10_prefactor_per_second_at_250_C": 16.5, "arrhenius_activation_energy_eV_at_250_C": {"r²SCAN+rVV10": 0.37, "optB88-vdW": 0.49}, "log10_rate_constant_per_second": {"r²SCAN+rVV10": [12.1, 12.9, "at once"], "rev-vdW-DF2": [12.8, "at once", "at once"], "optB88-vdW": [10.7, 11.8, 12.5], "spread": [2.1, null, null]}}, "log10_share_of_sites_taken_if_it_did_not_react": {"r²SCAN+rVV10": [-7.9, -8.8, -9.4], "rev-vdW-DF2": [-8.7, -9.4, -9.9], "optB88-vdW": [-6.5, -7.7, -8.5], "spread": [2.2, 1.7, 1.4]}}, "reactions": [{"equation": "HfCl₄ → HfCl₄*, between the inhibitors"}]}}, "on_the_layer_with_one_molecule_missing": {"the_layer_alone": {"room_above_the_roomiest_site_Å": 3.1, "work_function_eV": 3.7, "dipole_e_Å": 1.22}, "binding": {"doubts": ["Some of these results are doubtful; see the notes after them."], "value": {"quantity": "adsorption energy of the whole precursor, which is negative where it binds", "eV": {"r²SCAN+rVV10": -2.58, "optB88-vdW": -2.09, "rev-vdW-DF2": -2.11}, "agreement": "The slab's 3 methods with dispersion agree on the sign, and span 0.49 eV, or 19% of r²SCAN+rVV10's value."}, "held_by": "bonding of its Hf to an inhibitor's O, bonding of its Hf to the face's Ru and bonding of its Cl to the face's Ru", "shortest_distances_Å": {"its Cl to the face's Ru": 2.43, "its Hf to the face's Ru": 2.78, "its Hf to an inhibitor's O": 2.04}, "height_of_its_Hf_above_the_undisturbed_layer's_highest_heavy_atom_Å": -1.9, "bader_charge_of_the_bound_molecule_e": -0.16, "notes_on_the_results": {"doubts": ["The search moved inhibitors by up to 2.6 Å across the face, and the energies include that. No barrier to those moves was calculated, so the layer may block more than this shows."]}}, "reactions": [{"sort": "scission of its Hf–Cl bond", "equation": "HfCl₄ → HfCl₃* + Cl*"}], "not_searched": ["No further reaction was searched, since in the learned potential the precursor reacts freely with the face itself."], "rates": {"celsius": [150, 250, 350], "gas_pressure_Pa": 10, "log10_collisions_with_a_site_per_second": [4.2, 4.1, 4.1], "the_whole_molecule": {"vibrations": "estimated", "entropy_of_adsorption_J_per_mol_K_at_250_C_and_1_bar": -186, "desorption": {"log10_prefactor_per_second_at_250_C": 17.6, "arrhenius_activation_energy_eV_at_250_C": {"r²SCAN+rVV10": 2.52, "rev-vdW-DF2": 2.05, "optB88-vdW": 2.03}, "log10_rate_constant_per_second": {"r²SCAN+rVV10": [-12.4, -6.7, -2.8], "rev-vdW-DF2": [-6.8, -2.1, 1.0], "optB88-vdW": [-6.6, -1.9, 1.2], "spread": [5.8, 4.8, 4.0]}}, "log10_share_of_sites_taken_if_it_did_not_react": {"r²SCAN+rVV10": [0.0, 0.0, 0.0], "rev-vdW-DF2": [0.0, 0.0, 0.0], "optB88-vdW": [0.0, 0.0, 0.0], "spread": [0.0, 0.0, 0.0]}}, "reactions": [{"equation": "HfCl₄ → HfCl₃* + Cl*"}]}}, "run_times": ["annealing of the layer with the learned potential PET-MAD and D3(BJ), 2 runs (160 to 172 atoms): 555 to 1,601 s each on 16 vCPUs (AMD EPYC).", "search for the precursor's poses on the layer with the learned potential PET-MAD and D3(BJ), 2 runs (165 to 177 atoms): 444 to 591 s each on 16 vCPUs (AMD EPYC, Intel Xeon).", "search for the precursor's reaction in the layer with the learned potential PET-MAD and D3(BJ), 3 runs (165 to 177 atoms): 1,499 to 3,582 s each on 16 vCPUs (AMD EPYC, Intel Xeon).", "r²SCAN+rVV10 relaxation of a molecule in the DFT code, with the learned potential PET-MAD choosing the steps (5 atoms): 19 s on 8 vCPUs (AMD EPYC).", "r²SCAN+rVV10 single point of a molecule in the DFT code, with a search for lower electronic states (5 atoms): 35 s on 8 vCPUs (AMD EPYC).", "r²SCAN+rVV10 relaxation, with the learned potential PET-MAD choosing the steps, 14 runs (160 to 177 atoms): 86 to 1,663 s each on 16 vCPUs (AMD EPYC, Intel Xeon).", "anneals by molecular dynamics, and relaxations with a learned potential, and not DFT, 4 runs (165 to 177 atoms): 109 to 205 s each on one shared H100.", "r²SCAN+rVV10 single point, with a search for lower electronic states, 8 runs (160 to 177 atoms): 1,577 to 3,247 s each on 16 vCPUs (AMD EPYC, Intel Xeon).", "r²SCAN+rVV10 held relaxation, with the learned potential PET-MAD choosing the steps (177 atoms): 1,679 s on 16 vCPUs (Intel Xeon).", "rev-vdW-DF2 single point, with a search for lower electronic states, 8 runs (160 to 177 atoms): 603 to 3,117 s each on 16 vCPUs (AMD EPYC, Intel Xeon).", "optB88-vdW single point, with a search for lower electronic states, 8 runs (160 to 177 atoms): 730 to 4,586 s each on 16 vCPUs (AMD EPYC, Intel Xeon).", "rev-vdW-DF2 single point of a molecule in the DFT code, with a search for lower electronic states (5 atoms): 25 s on 8 vCPUs (AMD EPYC).", "optB88-vdW single point of a molecule in the DFT code, with a search for lower electronic states (5 atoms): 25 s on 8 vCPUs (AMD EPYC).", "r²SCAN+rVV10 search for a saddle in the DFT code, with the learned potential PET-MAD choosing the steps, 2 runs (165 atoms): 1,487 to 2,982 s each on 16 vCPUs (AMD EPYC)."]}